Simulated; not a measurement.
{"formula": "Ca3Fe2W2O12", "space_group": "Pm", "property": "lattice thermal conductivity", "of": {"temperature_K": 300}, "method": {"name": "harmonic phonons by finite displacements in r²SCAN+U", "program": "Our DFT code for the forces and phonopy 4.13 for the interpolation, with our own scripts for the force constants and sums", "known_error": "In our tests of r²SCAN, 11 of 136 crystals with a measured structure had an imaginary mode, and in 7 crystals whose lowest mode was at 20i to 73i cm⁻¹, VASP's lay within 9 cm⁻¹ of it."}, "notes": ["The values leave out spin–orbit coupling.", "The remaining notes are on the crystal's structure and ground state.", "In our tests on oxides, the gap in r²SCAN with a U missed measured ones by 0.5 eV on average, and was about as often too wide as too narrow.", "r²SCAN+U can choose the wrong magnetic order, or give one to a crystal that really has none."], "caution": "Some of these results are doubtful; see the notes after them.", "structure": {"cell": {"a": 5.443, "b": 5.454, "c": 7.653, "beta": 90.16}, "sites": [["Ca", "1a", 0, 0, 0], ["Ca", "1a", 0.0213, 0, 0.4993], ["Ca", "1b", 0.5023, 0.5, 0.5037], ["Fe", "1a", 0.512, 0, 0.2527], ["Fe", "1b", 0.0151, 0.5, 0.7502], ["W", "1a", 0.5166, 0, 0.7613], ["W", "1b", 0.0151, 0.5, 0.2412], ["O", "1a", 0.4263, 0, 0.9959], ["O", "1a", 0.5966, 0, 0.5086], ["O", "1b", 0.0936, 0.5, 0.0087], ["O", "1b", 0.9277, 0.5, 0.4971], ["O", "2c", 0.2618, 0.2554, 0.3051], ["O", "2c", 0.2706, 0.242, 0.7018], ["O", "2c", 0.7675, 0.2366, 0.7911], ["O", "2c", 0.7886, 0.2424, 0.2167]], "relaxed_in": "r²SCAN+U (U = 2.5 eV on Fe and 3 eV on W)", "starting_structure": "a calculated one from the Alexandria database"}, "values": {"conductivity_W_per_m_K": null}, "ground_state": {"method": "r²SCAN+U", "program": "our DFT code", "energy_above_hull_meV_per_atom": 70, "magnetic_order": "antiferromagnetic"}, "notes_on_the_results": {"notes": ["No conductivity was calculated, since the Boltzmann equation needs every phonon to be real.", "There are imaginary modes at 3 of the 8 wavevectors that were calculated. The lowest calculated mode is 107i cm⁻¹ at Γ. It has 67% of its kinetic energy on O and 32% on Ca. O moves furthest. So the crystal would distort at 0 K, unless zero-point motion prevents it. Heat can make such a structure stable, which harmonic phonons can't show.", "The remaining notes are on the crystal's structure and ground state.", "Learned potentials relaxed some other structures of this formula and put them higher, and DFT didn't calculate them, so one may still be lower."]}, "run_times": {"this_property": ["Our DFT code, r²SCAN+U single point, 287 runs (spin-polarised): from 35 s (38 atoms, 32 k-points) to 3.9 min (76 atoms, 16 k-points) on 16 vCPUs (Intel Xeon), summing to 8.2 h.", "Our DFT code, PBEsol+U single point (38 atoms, 24 k-points, spin-polarised): 61 s on 4 vCPUs (Intel Xeon).", "Our DFT code, PBEsol+U single point (38 atoms, 96 k-points, spin-polarised): 33 s on 16 vCPUs (AMD EPYC).", "Our DFT code, PBEsol+U relaxation (38 atoms, 24 k-points, spin-polarised, 6 steps): 28 s on 16 vCPUs (AMD EPYC).", "Our DFT code, PBEsol+U single point with band energies, 3 runs (38 atoms, 96 k-points, spin-polarised): from 78 s (bands at 35 k-points) to 2.2 min (bands at 57 k-points) on 16 vCPUs, summing to 5.3 min.", "Our DFT code, PBEsol+U DFPT permittivity and Born charges with their ground state (38 atoms, 32 k-points, further k-points of its own for the field's response, spin-polarised): 7.2 min on 16 vCPUs (Intel Xeon).", "phonopy, phonon spectrum and thermal properties from given force constants (19 atoms): 5 s on 4 vCPUs (AMD EPYC).", "phonopy, phonon density of states from given force constants (19 atoms): 2 s on 4 vCPUs (AMD EPYC).", "Together these used 135 vCPU-hours."]}}